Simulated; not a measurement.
{"formula": "Ni5Pt4Au", "space_group": "P4/mmm", "property": "Bader charges", "method": {"name": "r²SCAN, with Bader's analysis of the density", "program": "our DFT code", "known_error": "In our tests on over 100 crystals, our DFT code's and VASP's mean charges of an element differed by 0.01 e in the median, and by about 0.3 e at most, in perchlorates, where our DFT code's match a calculation with all the electrons."}, "notes": ["Sites are numbered by element in the order of the structure's list, and are given only where an element's atoms differ by 0.05 e or more.", "A Bader charge is not an oxidation state: in a salt it's usually smaller, and in an alloy it also counts how the atoms share the space.", "Our own script averages the atoms' charges, and gives any maximum of the density on a bond between two like atoms of a non-metal or metalloid to those atoms.", "Electrons between the atoms, as in an electride, count as an atom's unless the density has a maximum there.", "The values leave out spin–orbit coupling.", "The remaining notes are on the crystal's structure and ground state.", "r²SCAN can give a metal moments that are too large, or that the real one lacks, and can choose the wrong order."], "caution": "The crystal's structure or ground state is in some doubt; see the notes after the results.", "structure": {"cell": {"a": 2.724, "c": 17.915}, "sites": [["Ni", "1a", 0, 0, 0], ["Ni", "2g", 0, 0, 0.1982], ["Ni", "2g", 0, 0, 0.3945], ["Pt", "2h", 0.5, 0.5, 0.099], ["Pt", "2h", 0.5, 0.5, 0.297], ["Au", "1d", 0.5, 0.5, 0.5]], "relaxed_in": "r²SCAN", "starting_structure": "a calculated one from the Alexandria database"}, "values": {"mean_charges_e": {"Ni": 0.41, "Pt": -0.43, "Au": -0.34}, "charges_of_unlike_sites_e": {"Ni1": 0.44, "Ni2": 0.44, "Ni3": 0.38}, "mean_basin_volumes_Å3": {"Ni": 10.1, "Pt": 16.4, "Au": 17.0}}, "ground_state": {"method": "r²SCAN", "program": "our DFT code", "energy_above_hull_meV_per_atom": 32, "magnetic_order": "ferromagnetic", "kind_of_order_is_decided_in_this_method": false}, "notes_on_the_results": {"notes": ["The remaining notes are on the crystal's structure and ground state.", "The magnetic order is undecided, since the lowest states are too close to rank with confidence."]}, "run_times": {"this_property": ["Our DFT code, r²SCAN single point with Bader charges (10 atoms, 676 k-points, spin-polarised): 2.5 min on 4 vCPUs (AMD EPYC)."]}}